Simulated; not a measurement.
{"formula": "V2CoGe", "space_group": "P2_1/m", "property": "plasma frequency and Fermi velocity", "method": {"name": "r²SCAN", "program": "The DFT code and BoltzTraP2 26.3.1", "known_error": "In our tests on 28 metals, its plasma frequencies missed the measured ones by 13% in the median and were mostly too high, most of all in the magnets Fe and FeSn, at 1.7 and 2.6 times the measured."}, "notes": ["BoltzTraP2 interpolated the bands from 757 irreducible k-points. The sums over the Fermi surface are at 300 K, without spin–orbit coupling. The plasma frequency is Drude's, unscreened. All electrons are taken to have one mean free path λ, which isn't calculated. Correlations that make electrons heavier are left out.", "These are the figures of the magnetic order that is given, and can change much with that order.", "The remaining notes are on the crystal's structure and ground state.", "r²SCAN puts the magnetic metals Cr, Fe and Co too low in energy beside many of their compounds, so one that has been made can seem unstable, most of all where that element is among its competing phases.", "r²SCAN can give a metal moments that are too large, or that the real one lacks, and can choose the wrong order."], "structure": {"cell": {"a": 5.217, "b": 4.199, "c": 5.139, "beta": 115.42}, "sites": [["V", "2e", 0.1293, 0.25, 0.358], ["V", "2e", 0.6332, 0.25, 0.3451], ["Co", "2e", 0.164, 0.25, 0.8384], ["Ge", "2e", 0.6784, 0.25, 0.8551]], "relaxed_in": "r²SCAN", "starting_structure": "a calculated one from the Alexandria database"}, "values": {"plasma_frequency_eV": 2.44, "rms_fermi_velocity_1e5_m_per_s": 2.04, "resistivity_times_mean_free_path_1e-16_ohm_m2": 18.2, "lowest_plasma_frequency_eV": 2.01, "highest_plasma_frequency_eV": 2.77, "resistivity_times_mean_free_path_along_best_axis_1e-16_ohm_m2": 14.3, "resistivity_times_mean_free_path_along_worst_axis_1e-16_ohm_m2": 25.5}, "ground_state": {"method": "r²SCAN", "program": "dft", "energy_above_hull_meV_per_atom": 58, "magnetic_order": "antiferromagnetic"}, "notes_on_the_results": {"notes": ["The plasma frequency is 2.77 eV along b, 2.47 at 7° from [10−1] and 2.01 at 7° from [101], with a root mean square of 2.44. On their own k-mesh, these sums have 0.69 states per eV and atom at the Fermi level.", "The resistivity times λ is 14.3 × 10⁻¹⁶ Ω m² along b, 18.0 at 4° from [10−1] and 25.5 at 5° from [101], with a harmonic mean of 18.2."]}, "run_times": {"this_property": ["r²SCAN single point with band energies, 6 runs (16 atoms, 420 k-points, spin-polarised): from 37 s (bands at 110 k-points) to 75 s (bands at 320 k-points) on 16 vCPUs (AMD EPYC), summing to 5.8 min.", "BoltzTraP2, band interpolation and Boltzmann transport, 3 runs (16 atoms, 16 bands): from 4 s (110 irreducible k-points) to 6 s (757 irreducible k-points) on 4 vCPUs (Intel Xeon), summing to 14 s.", "Together these used 94 vCPU-minutes."]}}